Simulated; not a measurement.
{"formula": "WOCl4", "space_group": "I4", "property": "the phonon spectrum, its stability, and the vibrational entropy and zero-point energy", "method": {"name": "harmonic phonons, starting from the crystal as relaxed in r²SCAN+rVV10", "program": "dft", "settings": {"functional": "r2SCAN"}, "run_in": "r²SCAN+rVV10", "as_run": ["Harmonic phonons with r²SCAN+rVV10, by frozen waves at 4 distinct wavevectors, interpolated by phonopy from a superlattice that is at least 7 Å across. The LO–TO splitting is from Born charges and ε∞ found by perturbation theory with r²SCAN."], "by_quantity": ["standard entropy: r²SCAN+rVV10, harmonic, at 298 K", "heat capacity: r²SCAN+rVV10, harmonic, at constant volume, at 298 K", "highest phonon at Γ without LO–TO splitting: r²SCAN+rVV10, harmonic"], "in_general": "Force constants come from frozen waves, after relaxing the crystal again if the functional is another, and the LO–TO splitting from Born charges. Anharmonicity is left out, so a structure that heat keeps stable can have imaginary modes. Soft modes depend strongly on the cell, and therefore on the functional. Nine in ten simple crystals' entropies lie within 6% of measured ones (76 tests; CRC Handbook; Robie and Hemingway, 1995). The DFT code gives the forces and Born charges. Our own scripts find the force constants and frequencies at the calculated wavevectors. phonopy interpolates between them, and the scripts sum over its modes."}, "notes": ["Harmonic phonons with r²SCAN+rVV10, by frozen waves at 4 distinct wavevectors, interpolated by phonopy from a superlattice that is at least 7 Å across. The LO–TO splitting is from Born charges and ε∞ found by perturbation theory with r²SCAN.", "Dispersion: every mode's frequency in cm⁻¹ along three lines from Γ, in the reciprocal axes of the conventional cell, up to the wave that doubles the primitive cell. A point with * is interpolated. At ζ = 0 the modes have the field of a long wave along that line. On a superlattice under 10 Å across, a low mode with * can be off by half or more, as one was in HfVGe."], "caution": "Some of these results are doubtful; see the notes after them.", "values": {"has_no_imaginary_phonon_by_r²SCAN+rVV10": true, "lowest_optical_phonon_at_Γ_(negative_if_imaginary)_by_r²SCAN+rVV10_in_cm⁻¹": 85, "highest_phonon_at_Γ_without_the_LO_shift_by_r²SCAN+rVV10_in_cm⁻¹": 820, "lowest_phonon_among_the_waves_that_double_the_cell_(negative_if_imaginary)_by_r²SCAN+rVV10_in_cm⁻¹": 25, "most_imaginary_phonon_(negative_or_0_if_there_is_none)_by_r²SCAN+rVV10_in_cm⁻¹": 0, "top_of_the_phonon_spectrum_by_r²SCAN+rVV10_in_cm⁻¹": 1006, "mean_phonon_frequency_by_r²SCAN+rVV10_in_cm⁻¹": 241, "ratio_of_the_lowest_phonon_gap's_upper_edge_to_its_lower_(1_if_there_is_no_gap)_by_r²SCAN+rVV10": 1.07, "zero-point_energy_by_r²SCAN+rVV10_in_meV_per_atom": 44.9, "vibrational_entropy_at_298_K_by_r²SCAN+rVV10_in_J/(K·mol_of_atoms)": 31.3, "harmonic_heat_capacity_at_298_K_by_r²SCAN+rVV10_in_J/(K·mol_of_atoms)": 21.6}, "structure": {"cell": {"a": 8.429, "c": 3.901}, "sites": [["W", "2a", 0, 0, 0], ["O", "2a", 0, 0, 0.4438], ["Cl", "8c", 0.0705, 0.7396, 0.9256]], "relaxed_in": "r²SCAN+rVV10", "starting_structure": "a measured one from the Crystallography Open Database"}, "notes_on_the_results": {"notes": ["Stability: no mode is imaginary at the wavevectors that were calculated. Between them the interpolation dips to 7i cm⁻¹ in a few modes, which is probably its own error. Calculated directly at q = (1/4, 0, 0), where it gave 7i, the lowest mode is 16 cm⁻¹. Here q is in the reciprocal axes of the conventional cell. After ≡ comes the shortest equivalent wavevector.", "At Γ the optical modes are at 85, 113, 131 (×2), 145 (×2), 165, 220, 327, 334 (×2), 364 (×2), 398 and 820 cm⁻¹. That is without the field of a longitudinal wave, with which the highest is 918 cm⁻¹. The whole spectrum's top is 1006 cm⁻¹.", "On the zone's boundary, where a wave doubles the cell, the lowest mode at each point is 25 cm⁻¹ at q = (1/2, 1/2, 0), 42 cm⁻¹ at q = (0, 0, 1) ≡ (1, 0, 0) and 58 cm⁻¹ at q = (1/2, 0, 1/2). The softest has 57% of its kinetic energy on W and 37% on Cl, and moves the atoms mostly perpendicular to c.", "Branches, with each element's share of their kinetic energy: 7 from 0 to 134 cm⁻¹ (76% Cl, 21% W); 4 from 143 to 220 cm⁻¹ (75% Cl, 23% W); 6 from 324 to 400 cm⁻¹ (61% Cl, 30% O); 1 from 820 to 1006 cm⁻¹ (94% O). The widest gap between them spans 420 cm⁻¹. The lowest gap runs from 134 to 143 cm⁻¹, and the frequency of its upper edge is 1.07 times that of its lower edge.", "The mean frequency is 241 cm⁻¹. By element it is 165 for W, 501 for O and 195 for Cl. At 298 K the root-mean-square displacement along one axis, averaged over all directions, is 0.159 Å for W, 0.181 Å for O and 0.189 Å for Cl. No displacement here counts as a value, and each may be far off, since they rest on the longest waves, which the interpolation makes too soft.", "The zero-point energy is 44.9 meV per atom, and the vibrational free energy, with it, is −7 meV per atom at 298 K, −132 at 600 K and −356 at 1000 K. At 298 K the entropy is 31.3 and the heat capacity at constant volume 21.6 J/(K·mol of atoms), which is 87% of 3R. These leave out anharmonicity and thermal expansion.", "Along (ζ, 0, 0), ζ = 0: 0 (×3), 85, 113, 131, 132, 145, 151, 165, 220, 327, 334, 349, 364, 398, 400, 820; ζ = 1/4: 16, 18, 21, 82, 112, 131, 132, 146, 152, 166, 219, 327, 337, 349, 366, 397, 398, 820; ζ = 1/2*: 20, 30, 47, 75, 110, 131, 132, 148, 153, 168, 215, 328, 341, 349, 369, 388, 398, 820; ζ = 3/4*: 39, 42, 53, 67, 108, 131, 131, 153, 154, 170, 212, 336, 344, 347, 376, 382, 397, 820; ζ = 1: 42, 52 (×2), 63, 107, 130 (×2), 155 (×2), 170, 210, 341, 345 (×2), 380 (×2), 394, 820.", "Along (ζ, ζ, 0), ζ = 0: as above; ζ = 1/8*: 5, 13, 18, 84, 113, 132, 132, 145, 152, 166, 220, 326, 334, 349, 363, 398, 400, 820; ζ = 1/4*: 14, 22, 33, 80, 112, 130, 133, 145, 153, 166, 218, 326, 334, 349, 362, 397, 400, 820; ζ = 3/8*: 22, 28, 44, 76, 111, 128, 134, 144, 156, 167, 216, 326, 334, 349, 360, 397, 400, 820; ζ = 1/2: 25, 30, 47, 74, 110, 127, 134, 143, 158, 168, 216, 326, 334, 349, 359, 397, 400, 820.", "Along (0, 0, ζ), ζ = 0: 0 (×3), 85, 113, 131 (×2), 145 (×2), 175, 220, 327, 334 (×2), 364 (×2), 398, 918; ζ = 1/4*: 37, 45, 83, 101, 101, 102, 112, 156, 157, 193, 219, 327, 334, 336, 358, 358, 396, 968; ζ = 1/2*: 53, 59, 77, 79, 81, 110, 128, 160, 163, 212, 216, 328, 338, 339, 353, 356, 393, 1005; ζ = 3/4*: 48, 49, 67, 108, 108, 110, 111, 157, 161, 179, 212, 335, 341, 342, 369, 371, 389, 919; ζ = 1: 42, 52 (×2), 63, 107, 130 (×2), 155 (×2), 170, 210, 341, 345 (×2), 380 (×2), 394, 820."], "on_the_method": {"caveats": ["Stability: no mode is imaginary at the wavevectors that were calculated. Between them the interpolation dips to 7i cm⁻¹ in a few modes, which is probably its own error."]}}, "run_times": {"this_calculation": ["r²SCAN+rVV10 single point, 12 runs (6 atoms): from 50 s to 1.7 min (both of those: 192 k-points) on 4 vCPUs, summing to 12 min.", "r²SCAN+rVV10 single point, 42 runs: from 30 s (12 atoms, 96 k-points) to 4.7 min (48 atoms, 28 k-points) on 16 vCPUs, summing to 50 min.", "r²SCAN DFPT permittivity and Born charges with their ground state (6 atoms, 160 k-points, 640-point k-mesh for the field's response in a reduced basis): 63 s on 16 vCPUs (Intel Xeon).", "phonopy, phonon spectrum and thermal properties from given force constants (6 atoms): 2 s on 4 vCPUs (AMD EPYC).", "phonopy, phonon dispersion from given force constants (6 atoms): 2 s on 4 vCPUs (AMD EPYC).", "Together these used 14 vCPU-hours."]}}